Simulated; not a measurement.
{"what": "The least recoil energy that knocks W off a surface, as in sputtering and in the ion step of plasma atomic layer etching", "surface": "bare W(110), then modified (added H: 1 in the cell, or 1.2 per nm²)", "kick": "It's given to the W atom, along the outward normal.", "series": "Other records change the material, its ending, the modifier, its coverage, the kicked atoms or the angle.", "method": "Born–Oppenheimer molecular dynamics in plane-wave PAW DFT, with r²SCAN in VASP, a cutoff of 400 eV and no dipole correction. It has a shifted 2×2 mesh, Gaussian smearing of 0.2 eV, whose free energy it follows, and the PAW files H and W.", "search": "The kicked atoms are given one common velocity, and the rest start still, at 0 K. Velocity Verlet moves them on VASP's forces, with no thermostat and a time step that keeps each move under about 0.1 Å. As bonds stretch, the electrons are solved again from spin-polarised starts, and a lower state is taken. A trial near the threshold then goes back to about where that state became the lower. The energy that it still gains is added to the outward motion of the kicked atoms and their ligands. A trial ends once the leading atom has turned back, or has come clear, with whatever it carries, by 2.5 Å more than the covalent radii's sum and at least 4 Å, or by 0.8 Å less once it's over the whole slab and pulled by under 0.2 eV/Å. One that does neither in 1.6 ps or 700 steps, or that nears the slab's next image, counts as not leaving. One that is clear counts as leaving if it has energy to spare. That is its kinetic energy along the normal, less the binding that remains and the numerical drift of the total energy, of which a hot molecule, or one with atoms that weren't kicked, is charged only its rise's share. The binding comes from the slab and the fragment calculated apart, each neutral and as it stands. Kicks are tried until one that takes it off and one that doesn't lie within 6%. That assumes that a stronger kick never does less, which can fail where the atom runs into others or can take them with it. Where that seemed likely, a weaker kick was tried too.", "limits": "This is one site and one direction, and counts only the first flight. What leaves is taken to be neutral, and the electrons stay in their lowest state that was found. Their total spin is free to change, which a real flight may be too quick for, and would then cost more. There are no vibrations, which would spread the threshold, and no spin–orbit coupling, which would lower it for a heavy open-shell atom. It isn't the ion energy at which sputtering begins, since an ion passes on only part of its energy, and that has to be turned outwards.", "check_against_measurements": "Three thresholds in r²SCAN were checked against electron-beam damage. A threshold's largest part is the energy to free an atom, which was checked by 24 elements' cohesive energies, without zero-point or spin–orbit terms. In r²SCAN those are a mean of 0.36 eV (6%) off, and the differences between elements 0.51 eV (25%), of which 94% have the right sign. The three thresholds meet the marks that were set beforehand, but those differences miss theirs, of 20%, so a comparison between elemental solids is rough. W's own cohesive energy is 8.06 eV, 9.4% under the measured one (Kittel, 2005). Its bonds to other elements weren't checked.", "slab": "W₆₀H, over 85 Å². The slab was cut from the bulk crystal, with 5 atomic layers. The lowest 2 are held at the bulk's places. The modified layer is the lowest, in r²SCAN+rVV10 in our DFT code, of those that learned potentials proposed after 7,212 trial structures. A plasma leaves a layer that is less ordered, and often thicker. Its lattice is r²SCAN+rVV10's, from our DFT code. Its free atoms were relaxed in r²SCAN in VASP, to a largest force of 0.03 eV/Å.", "threshold_in_r²SCAN": {"eV": 10.7, "between_eV": [10.52, 11.1], "found": "where the spare energy vanishes, by interpolation", "the_W_leaves_just_above_it_as": "W", "ratio_to_the_frozen_removal_energy": 1.06}, "the_kicked_atoms": {"about": "In r²SCAN, before the kick. Bonds are judged by distance, up to 1.25 times the covalent radii's sum, but none is counted between a compound's cations, and only one for an H on a non-metal. Bader's charges scatter by about 0.1 e between like atoms.", "kicked_mass_Da": 183.8, "depth_of_the_W_under_the_highest_atom_Å": 1.1, "bonds_to_the_rest_Å": {"W–W": [2.67, 2.68, 2.73, 2.76, 2.76, 2.76, 3.1, 3.12, 3.15, 3.17], "W–H": [2.04]}, "in_the_way": "Going straight, a kicked W would pass 1.72 Å from H 60. They're 2.04 Å apart at rest, and their covalent radii sum to 1.93. So it probably has to squeeze past, and the threshold may not be a measure of its bonds alone.", "Bader_charges_e": {"the_kicked_W": 0.06, "mean_of_the_atoms_that_hold_it": {"H": -0.44, "W": 0.02}}}, "frozen_removal_energy": {"about": "The energy to take the kicked atoms far away with every atom frozen, theirs and the slab's, as single points on the r²SCAN structure. The slab and the free atoms are each neutral, and each the lowest that a few starting spins led to. The other methods start from r²SCAN's electronic states, and only rVV10 has long-range dispersion. Nothing relaxes, so it's more than a desorption energy.", "eV": {"r²SCAN": 10.03, "r²SCAN+rVV10": 10.43, "PBEsol": 11.32, "RPBE": 9.38}, "the_methods": "agree that it costs energy", "spread_eV": 1.94, "spread_%_of_r²SCAN's": 19.3, "moments_in_r²SCAN_μB": {"free W": 6, "the slab that is left": 0.0}, "note": "That is r²SCAN's lowest state of the free atom, but the real one's has 4 unpaired electrons, by ASE's table."}, "trials_in_r²SCAN": [{"kick_eV": 10.52, "outcome": "W comes clear, but would fall back", "after_fs": 476, "steps_calculated": 238, "highest_rise_Å": 4.7, "kinetic_energy_along_the_normal_eV": 0.03, "binding_that_remains_eV": 0.18, "spare_eV": -0.17, "gained_by_changes_of_spin_state_eV": 0.01, "drift_of_the_total_energy_%_of_the_kick": 0.2}, {"kick_eV": 11.1, "outcome": "W leaves", "after_fs": 285, "steps_calculated": 137, "highest_rise_Å": 4.65, "kinetic_energy_along_the_normal_eV": 0.64, "binding_that_remains_eV": 0.19, "spare_eV": 0.44, "gained_by_changes_of_spin_state_eV": 0.01, "drift_of_the_total_energy_%_of_the_kick": 0.1}, {"kick_eV": 14.34, "outcome": "W leaves", "after_fs": 179, "steps_calculated": 84, "highest_rise_Å": 4.8, "kinetic_energy_along_the_normal_eV": 4.02, "binding_that_remains_eV": 0.18, "spare_eV": 3.82, "gained_by_changes_of_spin_state_eV": 0.02, "drift_of_the_total_energy_%_of_the_kick": 0.2}], "the_slowest_flight_that_left": {"about": "In r²SCAN, after the kick of 11.1 eV. The rise, the kinetic energy and the pull are along the normal, for the centre of mass of the kicked atoms with any ligands that hung on them, less any that have broken away. Their moment is that within the PAW spheres, which hold only part of it.", "columns": ["fs", "rise_Å", "kinetic_energy_eV", "the_cell's_potential_energy_eV", "pull_back_eV_per_Å", "moment_μB"], "rows": [[16.19, 0.54, 9.86, 1.19, 3.54, 0.0], [31.59, 1.02, 8.34, 2.7, 3.05, 1.51], [49.19, 1.51, 6.65, 4.31, 3.81, 2.22], [71.19, 2.04, 4.67, 6.21, 3.47, 3.33], [95.39, 2.53, 3.15, 7.68, 2.66, 3.9], [125.19, 3.01, 2.02, 8.88, 1.95, 4.17], [164.27, 3.52, 1.26, 9.59, 1.12, 4.38], [211.48, 4.01, 0.85, 9.75, 0.54, 4.49], [267.52, 4.5, 0.67, 10.05, 0.24, 4.53]], "hardest_pull_eV_per_Å": 3.88, "at_a_rise_of_Å": 1.62, "as_W_comes_clear": {"angle_from_the_normal_deg": 12, "kinetic_energy_of_its_sideways_motion_eV": 0.03, "kinetic_energy_of_the_slab_eV": 0.29, "largest_move_of_an_atom_of_the_slab_Å": 0.37}}, "least_energy_of_a_particle_that_could_give_the_kick": {"about": "By the kinematics of one elastic head-on collision, from the r²SCAN threshold. They hold only for one direct hit from behind the atom, as by an electron that has crossed a thin foil, and aren't thresholds for a plasma's ions.", "an_ion_eV": {"He": 128.0, "Ne": 30.0, "Ar": 18.2, "Kr": 12.4, "Xe": 11.0}, "an_electron_keV": 573.0}, "tests_of_the_method": {"The frozen removal energy in r²SCAN on a shifted 4×4 mesh": {"eV": 10.14, "difference_eV": 0.11, "difference_%": 1.1}}, "structure": {"about": "In Å, with atoms counted from 0.", "cell": [[10.485, 0.0, 0.0], [-3.813, 8.088, 0.0], [0.0, 0.0, 24.0]], "symbols": ["W", "W", "W", "W", "W", "W", "W", "W", "W", "W", "W", "W", "W", "W", "W", "W", "W", "W", "W", "W", "W", "W", "W", "W", "W", "W", "W", "W", "W", "W", "W", "W", "W", "W", "W", "W", "W", "W", "W", "W", "W", "W", "W", "W", "W", "W", "W", "W", "W", "W", "W", "W", "W", "W", "W", "W", "W", "W", "W", "W", "H"], "positions": [[-0.477, 4.718, 2.0], [0.0, 7.414, 2.0], [1.43, 0.674, 2.0], [1.906, 3.37, 2.0], [2.383, 6.066, 2.0], [4.289, 2.022, 2.0], [4.766, 4.718, 2.0], [5.242, 7.414, 2.0], [6.672, 0.674, 2.0], [7.149, 3.37, 2.0], [-2.86, 6.066, 2.0], [-0.953, 2.022, 2.0], [0.953, 5.392, 4.235], [5.242, 0.0, 4.235], [2.86, 1.348, 4.235], [3.336, 4.044, 4.235], [3.813, 6.74, 4.235], [5.719, 2.696, 4.235], [6.196, 5.392, 4.235], [0.0, 0.0, 4.235], [8.102, 1.348, 4.235], [-1.906, 4.044, 4.235], [-1.43, 6.74, 4.235], [0.477, 2.696, 4.235], [2.382, 6.065, 6.468], [6.672, 0.673, 6.466], [4.288, 2.022, 6.467], [4.768, 4.72, 6.465], [5.241, 7.414, 6.467], [7.148, 3.37, 6.468], [-2.857, 6.067, 6.468], [1.428, 0.673, 6.467], [-0.953, 2.023, 6.47], [-0.477, 4.716, 6.469], [0.0, 7.414, 6.467], [1.908, 3.369, 6.471], [3.811, 6.738, 8.702], [8.104, 1.345, 8.702], [5.717, 2.694, 8.701], [6.196, 5.394, 8.703], [-0.005, -0.002, 8.707], [-1.908, 4.044, 8.707], [-1.428, 6.74, 8.7], [2.861, 1.344, 8.705], [0.479, 2.694, 8.709], [0.95, 5.394, 8.707], [5.244, 0.002, 8.703], [3.341, 4.04, 8.703], [5.249, 7.417, 10.855], [-0.944, 2.013, 10.867], [7.14, 3.369, 10.845], [-2.855, 6.06, 10.85], [1.445, 0.638, 10.848], [-0.486, 4.731, 10.862], [0.007, 7.401, 10.856], [4.278, 2.017, 10.853], [1.922, 3.354, 10.859], [2.378, 6.081, 10.841], [6.69, 0.682, 10.843], [4.759, 4.713, 10.839], [0.181, 3.309, 11.966]], "held_atoms": [0, 1, 2, 3, 4, 5, 6, 7, 8, 9, 10, 11, 12, 13, 14, 15, 16, 17, 18, 19, 20, 21, 22, 23], "kicked_atoms": [49], "direction_of_the_kick": [0, 0, 1], "moves_of_over_0.2_Å_by_the_end_of_the_trial_at_11.1_eV": {"W 49": [-0.29, -0.06, 4.65], "H 60": [0.37, 0.03, 0.02]}}, "run_times": ["r²SCAN relaxation in VASP (61 atoms): 630 s on 32 vCPUs (AMD EPYC).", "single point in VASP (r²SCAN), 7 runs (60 to 61 atoms): 187 to 1,035 s each on 32 vCPUs (AMD EPYC, Intel Xeon).", "single points of a free atom or molecule in VASP, in several spin states (r²SCAN) (1 atoms): 588 s on 16 vCPUs (AMD EPYC).", "a leg of a r²SCAN trajectory in VASP, 13 runs (61 atoms): 1,912 to 4,977 s each on 32 vCPUs (AMD EPYC, Intel Xeon).", "single points in VASP (r²SCAN, r²SCAN+rVV10, PBEsol, RPBE), 2 runs (60 to 61 atoms): 282 to 331 s each on 32 vCPUs (AMD EPYC).", "single points of a free atom or molecule in VASP, in several spin states (r²SCAN, r²SCAN+rVV10, PBEsol, RPBE) (1 atoms): 1,094 s on 16 vCPUs (AMD EPYC).", "r²SCAN single point in VASP, with Bader's charges by critic2 (61 atoms): 196 s on 32 vCPUs (Intel Xeon)."]}